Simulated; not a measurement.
{"formula": "Sr2AgCuSe2F2", "space_group": "P-4m2", "property": "lattice thermal conductivity", "of": {"temperature_K": 300}, "method": {"name": "harmonic phonons by finite displacements in r²SCAN", "program": "Our DFT code for the forces and phonopy 4.13 for the interpolation, with our own scripts for the force constants and sums", "known_error": "In our tests of r²SCAN, 11 of 136 crystals with a measured structure had an imaginary mode, and in 7 crystals whose lowest mode was at 20i to 73i cm⁻¹, VASP's lay within 9 cm⁻¹ of it."}, "notes": ["The remaining notes are on the crystal's structure and ground state.", "r²SCAN puts Cu's and Ag's filled d levels too high, so such a compound's gap is typically 0.6 to 1.1 eV too narrow, and can close."], "structure": {"cell": {"a": 4.11, "c": 9.107}, "sites": [["Ag", "1a", 0, 0, 0], ["Sr", "2g", 0, 0.5, 0.3463], ["Cu", "1b", 0.5, 0.5, 0], ["Se", "2g", 0, 0.5, 0.815], ["F", "1c", 0.5, 0.5, 0.5], ["F", "1d", 0, 0, 0.5]], "relaxed_in": "r²SCAN", "starting_structure": "a calculated one from the Open Quantum Materials Database"}, "values": {"conductivity_W_per_m_K": null}, "ground_state": {"method": "r²SCAN", "program": "our DFT code", "energy_above_hull_meV_per_atom": 29, "magnetic_order": "none"}, "notes_on_the_results": {"notes": ["No conductivity was calculated, since the Boltzmann equation needs every phonon to be real.", "There are imaginary modes at 4 of the 7 wavevectors that were calculated. The lowest calculated mode is 32i cm⁻¹ at Z. It has 35% of its kinetic energy on Ag, 24% on Se, 23% on Cu and 15% on Sr, and moves the atoms mostly perpendicular to c. So the crystal would distort at 0 K, unless zero-point motion prevents it. Heat can make such a structure stable, which harmonic phonons can't show."]}, "run_times": {"this_property": ["Our DFT code, r²SCAN single point, 13 runs (8 atoms, 144 k-points): 14 to 25 s each on 4 vCPUs, summing to 5.0 min.", "Our DFT code, r²SCAN single point, 39 runs: from 12 s (16 atoms, 72 k-points) to 39 s (32 atoms, 36 k-points) on 16 vCPUs (AMD EPYC), summing to 12 min.", "Our DFT code, r²SCAN DFPT permittivity and Born charges with their ground state (8 atoms, 100 k-points, further k-points of its own for the field's response): 70 s on 4 vCPUs (AMD EPYC).", "phonopy, phonon spectrum and thermal properties from given force constants (8 atoms): 2 s on 4 vCPUs (Intel Xeon).", "phonopy, phonon density of states from given force constants (8 atoms): 2 s on 4 vCPUs (Intel Xeon).", "Together these used 3.7 vCPU-hours."]}}